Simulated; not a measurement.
{"formula": "C20H22AuF6N2O6Sb", "space_group": "P-1", "property": "Mössbauer parameters", "of": {"nucleus": "121Sb"}, "method": {"name": "r²SCAN+rVV10", "program": "dft", "known_error": "In our tests its isomer shifts missed 16 measured ones by 0.5 mm/s on average, and its quadrupole couplings missed 83 measured ones of various elements, three of them Sb's, by 10% in the median."}, "notes": ["The parameters are for atoms at rest. Velocities are for the γ ray of 37.13 keV. The coupling is eQVzz, for the ground level's tabulated quadrupole moment Q of −543 mb (Stone, IAEA, INDC(NDS)-0833, 2021).", "The isomer shift is against InSb, from the density at the nucleus by a straight line that is fitted to the measured shifts of 16 sites. In our tests that line put InSb itself at +0.47 mm/s, and not at zero. How well it ranks similar crystals hasn't been tested.", "Spin–orbit coupling is left out, which can move the gradients at and beside Au and Sb. In our tests it moved some heavy elements' by next to nothing, and Bi's in Bi₂Se₃ by over half.", "Where the asymmetry is near 1, the signs and Vzz's axis say little.", "The remaining notes are on the crystal's structure and ground state.", "In a crystal of molecules, the gap in r²SCAN+rVV10 was typically 35 to 45% narrower than by G₀W₀ in our tests."], "structure": {"cell": {"a": 7.283, "b": 8.649, "c": 10.545, "alpha": 97.42, "beta": 108.35, "gamma": 103.72}, "sites": [["N", "2i", 0.1789, 0.898, 0.9429], ["H", "2i", 0.0367, 0.3308, 0.9428], ["H", "2i", 0.0705, 0.3585, 0.3146], ["H", "2i", 0.0835, 0.2801, 0.7882], ["H", "2i", 0.1375, 0.5585, 0.4185], ["H", "2i", 0.2083, 0.9405, 0.2465], ["H", "2i", 0.2787, 0.3117, 0.9512], ["H", "2i", 0.2709, 0.4174, 0.4771], ["H", "2i", 0.3007, 0.2156, 0.336], ["H", "2i", 0.3819, 0.8241, 0.2967], ["H", "2i", 0.4131, 0.0108, 0.4066], ["H", "2i", 0.4183, 0.3596, 0.7833], ["Au", "1a", 0, 0, 0], ["Sb", "1b", 0, 0, 0.5], ["C", "2i", 0.1492, 0.3493, 0.8942], ["C", "2i", 0.1944, 0.46, 0.3878], ["C", "2i", 0.2676, 0.8314, 0.8931], ["C", "2i", 0.3385, 0.5771, 0.8391], ["C", "2i", 0.3697, 0.7445, 0.8351], ["C", "2i", 0.3652, 0.9458, 0.3006], ["C", "2i", 0.3988, 0.2708, 0.2856], ["C", "2i", 0.4278, 0.4343, 0.2762], ["C", "2i", 0.4393, 0.4876, 0.7837], ["C", "2i", 0.4972, 0.8183, 0.769], ["O", "2i", 0.2072, 0.5205, 0.8993], ["O", "2i", 0.3336, 0.5295, 0.3252], ["O", "2i", 0.493, 0.0266, 0.2351], ["F", "2i", 0.0466, 0.9838, 0.6841], ["F", "2i", 0.1117, 0.8266, 0.4729], ["F", "2i", 0.259, 0.1535, 0.5531]], "relaxed_in": "r²SCAN+rVV10", "starting_structure": "a measured one from the Crystallography Open Database"}, "values": {"sites": {"Sb": {"isomer_shift_mm_per_s": 9.9, "quadrupole_coupling_mm_per_s": 0.39, "Vzz_1e21_V_per_m2": -0.9, "asymmetry": 0.91, "Vzz_axis": "at 33° to its shortest bond (to F)"}}}, "ground_state": {"method": "r²SCAN+rVV10", "program": "dft", "energy_above_hull_meV_per_atom": 284, "magnetic_order": "none"}, "notes_on_the_results": {"notes": ["By Löwdin's projections, Sb's valence shell holds 0.88 s and 1.47 p electrons, of which the p orbital along the axis of Vzz holds 0.49 electrons, and the two across it 0.49 each on average. These counts move charge from anions to cations, so they compare only between sites with like neighbours, and to about 0.03 electron. In our tests an imbalance of under 0.2 electron followed the gradient poorly. In a few test crystals an s electron was worth about −19 mm/s of shift, and a p electron +1.", "The remaining notes are on the crystal's structure and ground state.", "Its volume ends 5% smaller than in the measured structure from which it began. The calculation leaves out thermal and zero-point expansion."]}, "run_times": {"this_property": ["r²SCAN+rVV10 single point with electric field gradients (58 atoms, 75 k-points): 20 s on 16 vCPUs (AMD EPYC).", "r²SCAN+rVV10 single point (58 atoms, 75 k-points): 48 s on 16 vCPUs (AMD EPYC).", "Together these used 18 vCPU-minutes."]}}